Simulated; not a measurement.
{"formula": "MnSiO3", "space_group": "C2/c", "property": "relaxed structure and ground state", "method": {"name": "rev-vdW-DF2", "program": "VASP 6.6.1", "in_general": "The crystal is relaxed with density functional theory in VASP, a plane-wave PAW code, using rev-vdW-DF2, a nonlocal van der Waals functional, with spin. DFT starts from a learned potential's guess (PET-MAD or PET-OMat) where that lies near the starting structure, and from the starting structure too where the guess goes far. A few collinear magnetic orders are tried wherever a moment survives, and the relaxation keeps the starting symmetry unless such an order lowers it. All this is at 0 K, for perfectly ordered crystals, without zero-point energy, spin–orbit coupling or a Hubbard U. VASP gives the energies, forces and stresses, and our own optimiser moves the atoms and the cell, with the stress corrected for the finite cutoff.", "caveats": ["This functional's exchange is a GGA's, which makes a magnetic insulator's gap far too narrow, or closes it. In our test rev-vdW-DF2 gave NiCl₂ 1.0 eV, where HSE06 gave 4.2."]}, "notes": ["This functional's exchange is a GGA's, which makes a magnetic insulator's gap far too narrow, or closes it. In our test rev-vdW-DF2 gave NiCl₂ 1.0 eV, where HSE06 gave 4.2."], "structure": {"cell": {"a": 9.914, "b": 9.386, "c": 5.326, "beta": 109.58}, "sites": [["Mn", "4e", 0, 0.1108, 0.25], ["Mn", "4e", 0, 0.7579, 0.25], ["Si", "8f", 0.1989, 0.4168, 0.2354], ["O", "8f", 0.1252, 0.0838, 0.6549], ["O", "8f", 0.125, 0.2636, 0.1313], ["O", "8f", 0.1445, 0.4716, 0.4802]], "relaxed_in": "rev-vdW-DF2", "starting_structure": "a measured one from the Crystallography Open Database", "before_relaxation": {"space_group": "P2_1/c", "cell": {"a": 9.627, "b": 9.179, "c": 5.298, "beta": 103.29}, "sites": [["Mn", "4e", 0.2465, 0.0181, 0.4757], ["Mn", "4e", 0.249, 0.6507, 0.4809], ["Si", "4e", 0.0498, 0.1646, 0.805], ["Si", "4e", 0.4569, 0.1615, 0.2431], ["O", "4e", 0.1017, 0.2106, 0.1166], ["O", "4e", 0.1226, 0.659, 0.768], ["O", "4e", 0.1294, 0.0185, 0.7544], ["O", "4e", 0.3709, 0.6587, 0.1921], ["O", "4e", 0.3794, 0.0058, 0.2156], ["O", "4e", 0.3976, 0.2367, 0.4846]]}}, "values": {"volume_Å3_per_atom": 11.67, "density_g_per_cm3": 3.73, "formation_energy_eV_per_atom": -2.314, "band_gap_eV": 1.86, "least_direct_gap_eV": 1.86, "magnetic_order": "antiferromagnetic", "net_spin_moment_μB_per_formula_unit": 0.0, "largest_atomic_spin_moment_μB": 4.06}, "measured": ["The calculation began from the structure of COD 1544671 (Tokonami et al., Mineralogical Journal 9, 424, 1979)."], "notes_on_the_results": {"notes": ["Relaxed MnSiO₃: space group C2/c, 20 atoms in the primitive cell, 11.67 Å³ per atom, 3.73 g/cm³", "The crystal began in space group P2_1/c with 40 atoms in the primitive cell, and ended within 0.03 Å of this higher symmetry.", "Neighbours: Mn1 has 6 O (2 at 2.11, 2 at 2.13 and 2 at 2.36 Å) [MnO₆ octahedron, uneven bonds, angles 78 to 101°]. Mn2 has 4 O (2 at 2.00 and 2 at 2.10 Å) [MnO₄, with angles of 90, 92, 96 and 168°]. Si has 4 O at 1.63 to 1.66 Å [SiO₄ tetrahedron, angles 107 to 115°]. O1 has 1 Si at 1.64 Å and 3 Mn (1 at 2.10, 1 at 2.11 and 1 at 2.36 Å). O2 has 1 Si at 1.63 Å and 2 Mn at 2.00 and 2.13 Å. O3 has 2 Si at 1.65 and 1.66 Å (138° apart). The shortest Mn–Mn distance is 2.93 Å, Si–Si 3.09 Å and Mn–Si 3.14 Å.", "DFT ends in this structure both from the starting structure and from a learned potential's guess.", "Formation energy: −2.314 eV per atom, from antiferromagnetic γ-Mn (space group I4/mmm, not its usual form), Si (space group Fd-3m) and O₂ molecules.", "Magnetism: antiferromagnetic, with no net moment. Spins are opposed in all of the Mn1–Mn2 pairs at 2.93 Å and in all at 3.31 Å. The moments within atomic spheres, whose radii are about 0.4 of each atom's shortest bond and so grow with it, are Mn2 ±3.86, Mn1 ±4.06 μB.", "This is the lowest state found from 24 collinear starts. On the structure relaxed from parallel spins, rougher runs with fewer k-points give the states these energies in meV per Mn, by the share of pairs that are opposed: this order (all of Mn1–Mn2 at 3.05 Å, none of Mn1–Mn1 at 3.29 Å, all of Mn2–Mn2 at 4.79 Å and none at 5.25 Å), −48; all of Mn1–Mn2 at 3.05 Å, none of Mn1–Mn1 at 3.29 Å, half of Mn2–Mn2 at 4.79 Å and none at 5.25 Å, −48; all of Mn1–Mn2 at 3.05 Å, none of Mn1–Mn1 at 3.29 Å, half of Mn2–Mn2 at 4.79 Å and all at 5.25 Å, −47; parallel, 0. With each relaxed and with the full k-points, this state lies 65 meV per Mn below parallel spins. The list leaves out further states, from −47 up.", "Band gap (rev-vdW-DF2): 1.86 eV, direct. That is in the zone of the magnetic cell, which is twice as large as the crystal's primitive cell and folds its bands."]}, "run_times": {"this_calculation": ["The learned potential PET-OMat, first guess at the structure, which DFT may not use (40 atoms): 13 s on 4 vCPUs (Intel Xeon).", "VASP, rev-vdW-DF2 single point, 72 runs (spin-polarised): from 2.4 min (40 atoms, 12 k-points, light settings) to 32 min (80 atoms, 16 k-points, light settings) on 32 vCPUs, summing to 7.0 h.", "The learned potential PET-OMat, finite-difference Hessian to precondition DFT's relaxation, 17 runs (40 atoms): 14 to 18 s each on 4 vCPUs (AMD EPYC), summing to 4.6 min.", "VASP, rev-vdW-DF2 relaxation, 17 runs (40 atoms, spin-polarised): from 9.8 min (12 k-points, 3 steps) to 56 min (12 k-points, 12 steps) on 32 vCPUs, summing to 7.2 h.", "VASP, rev-vdW-DF2 single point with band energies (40 atoms, 54 k-points, bands at 95 k-points, spin-polarised): 53 min on 32 vCPUs (AMD EPYC).", "Together these used 486 vCPU-hours."]}}